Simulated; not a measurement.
{"formula": "Ba4MnGa2S6F4", "space_group": "Cmce", "property": "electric field gradients and quadrupole couplings", "method": {"name": "r²SCAN", "program": "dft", "known_error": "In our tests on 74 crystals, none a known magnet or with a U, 83 quadrupole couplings lay typically 10% from the measured ones, but small ones can be far off, and in four salts with nearly degenerate d orbitals Fe's Mössbauer splittings were mostly 1.6 to 3 times too large."}, "notes": ["The gradients are for atoms at rest. Vzz is the tensor's principal value of largest size. A coupling is the size of eQVzz/h, for the isotope's tabulated quadrupole moment Q (Stone, IAEA, INDC(NDS)-0833, 2021). A site's number counts its element's sites in the structure's order.", "The gradients are those of the magnetic state, whose order, uneven filling of the orbitals or slight distortion can give a site a gradient or an asymmetry that the structure's symmetry forbids. Where it makes a site's atoms differ, the largest is given. An NQR line leaves out the hyperfine field of that order, which would split it.", "The remaining notes are on the crystal's structure and ground state.", "r²SCAN can choose the wrong magnetic order, or give one to a crystal that really has none."], "caution": "Some of these results are doubtful; see the notes after them.", "structure": {"cell": {"a": 18.794, "b": 6.157, "c": 12.826}, "sites": [["Ba", "16g", 0.1724, 0.2341, 0.3744], ["Mn", "4a", 0, 0, 0], ["Ga", "8f", 0, 0.1438, 0.6737], ["S", "8f", 0, 0.2305, 0.3431], ["S", "16g", 0.1, 0.2235, 0.1029], ["F", "8d", 0.2475, 0, 0], ["F", "8e", 0.25, 0.4827, 0.25]], "relaxed_in": "r²SCAN", "starting_structure": "a measured one from the Crystallography Open Database"}, "values": {"sites": {"Ba": {"Vzz_1e21_V_per_m2": 3.42, "asymmetry": 0.84, "isotope": "137Ba", "quadrupole_coupling_size_MHz": 19.5, "highest_NQR_line_MHz": 10.8}, "Mn": {"Vzz_1e21_V_per_m2": 1.18, "asymmetry": 0.78, "isotope": "55Mn", "quadrupole_coupling_size_MHz": 9.43, "highest_NQR_line_MHz": 2.59}, "Ga": {"Vzz_1e21_V_per_m2": -4.62, "asymmetry": 0.24, "Vzz_axis": "along a", "isotope": "69Ga", "quadrupole_coupling_size_MHz": 19.1, "highest_NQR_line_MHz": 9.65}, "S1": {"Vzz_1e21_V_per_m2": -10.9, "asymmetry": 0.49, "isotope": "33S", "quadrupole_coupling_size_MHz": 18.3, "highest_NQR_line_MHz": 9.48}, "S2": {"Vzz_1e21_V_per_m2": 7.89, "asymmetry": 0.81, "isotope": "33S", "quadrupole_coupling_size_MHz": 13.2, "highest_NQR_line_MHz": 7.3}, "F1": {"Vzz_1e21_V_per_m2": 0.46, "asymmetry": 0.75}, "F2": {"Vzz_1e21_V_per_m2": -0.45, "asymmetry": 0.26}}}, "ground_state": {"method": "r²SCAN", "program": "dft", "energy_above_hull_meV_per_atom": 0, "magnetic_order": "antiferromagnetic"}, "notes_on_the_results": {"notes": ["By Löwdin's projections, Ga's p orbital along the axis of Vzz holds 0.61 electrons, and the two across it 0.57 each on average. These counts move charge from anions to cations, so they compare only between sites with like neighbours, and to about 0.03 electron. In our tests an imbalance of under 0.2 electron followed the gradient poorly.", "Where the asymmetry is near 1, Vzz's sign and axis say little.", "The remaining notes are on the crystal's structure and ground state.", "Without a U, the gap in r²SCAN of a compound with moments on an open d shell can be several times too narrow."]}, "run_times": {"this_property": ["r²SCAN single point with electric field gradients (68 atoms, 24 k-points, spin-polarised): 2.7 min on 16 vCPUs (AMD EPYC).", "r²SCAN single point (68 atoms, 24 k-points, spin-polarised): 3.5 min on 16 vCPUs (AMD EPYC).", "Together these used 99 vCPU-minutes."]}}